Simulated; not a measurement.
{"formula": "CeInOSe2", "space_group": "P4/nmm", "property": "band gap", "method": {"name": "HSE06, without phonons or spin–orbit coupling", "program": "dft", "known_error": "In our tests HSE06 left no gap in two magnets that are measured to have one of about 1 eV or more."}, "notes": ["The calculation keeps the crystal's symmetry, so it could miss a gap that needs orbitals or charges to order, or atoms to pair.", "The remaining notes are on the crystal's structure and ground state.", "r²SCAN leaves the 4f electron of trivalent Ce at the Fermi level, which can make an insulator a metal. A partly filled 4f shell has several states in r²SCAN, and a calculation can end in one that is up to 0.1 eV per atom above the lowest.", "r²SCAN can give a metal moments that are too large, or that the real one lacks, and can choose the wrong order."], "caution": "The crystal's structure or ground state is in some doubt; see the notes after the results.", "values": {"band_gap_eV": 0.0, "sizes_of_the_largest_moments_within_atomic_spheres_μB": {"Ce": 0.88}}, "structure": {"origin_choice": 2, "cell": {"a": 4.014, "c": 13.657}, "sites": [["Ce", "2c", 0.25, 0.25, 0.09], ["In", "2c", 0.25, 0.25, 0.611], ["O", "2a", 0.75, 0.25, 0], ["Se", "2c", 0.25, 0.25, 0.4039], ["Se", "2c", 0.25, 0.25, 0.8026]], "relaxed_in": "r²SCAN", "starting_structure": "a calculated one, made by putting other elements into a structure from the Materials Project or the Crystallography Open Database and relaxing it with the learned potential PET-OMat"}, "ground_state": {"method": "r²SCAN", "program": "dft", "energy_above_hull_meV_per_atom": 0, "band_gap_eV": 0.0, "magnetic_order": "antiferromagnetic", "kind_of_order_is_decided_in_this_method": false}, "notes_on_the_results": {"notes": ["The remaining notes are on the crystal's structure and ground state.", "The magnetic order is undecided, since the lowest states are too close to rank with confidence."]}, "run_times": {"this_property": ["HSE06 single point with band energies, with its SCF unconverged, 2 runs (40 atoms, 8 k-points, bands at 9 k-points, spin-polarised): 9.1 to 31 min each on 32 vCPUs (Intel Xeon).", "PBEsol+U single point, 2 runs (40 atoms, 4 k-points, spin-polarised): 1.9 to 15 min each on 4 vCPUs (Intel Xeon).", "PBEsol+U search for the lowest filling of the orbitals (40 atoms, 4 k-points, spin-polarised, light settings): 7.8 min on 4 vCPUs (Intel Xeon).", "HSE06 single point with band energies (40 atoms, 8 k-points, bands at 9 k-points, spin-polarised): 5.2 h on 32 vCPUs (Intel Xeon).", "Together these used 189 vCPU-hours."]}}